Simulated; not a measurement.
{"material": "A free film of monoclinic (P2₁/c) ZrO2 with (-111) faces, 6 layers of cations thick, in a 2×1 cell, at its crystal's own lattice, bare", "series": ["A free film of monoclinic (P2₁/c) ZrO2 with (-111) faces, 6 layers of cations thick, at its crystal's own lattice, bare. What changes is the cell, in which a larger one allows more reconstructions.", "A free film of a compound in the phase monoclinic (P2₁/c) with (-111) faces, 6 layers of cations thick, in a 2×1 cell, at its crystal's own lattice, bare. What changes is the compound.", "A free film of monoclinic (P2₁/c) ZrO2 with (-111) faces, in a 2×1 cell, at its crystal's own lattice, bare. What changes is the thickness."], "method": "Plane-wave PAW DFT in VASP 6.6.1, with static nuclei and a 600 eV cutoff, on a neutral periodic film of Zr48O96 with 14 Å of vacuum and a dipole correction. It was cut from the crystal's r²SCAN+rVV10 structure (indexed on a cell of 5.130, 5.234 and 5.291 Å at 90.0°, 99.1° and 90.0°), with a face of 13.519 × 7.328 Å at 63.6°. Energies are on a 1×1 k-mesh that is shifted off Γ. Levels are on a 1×2 one with Γ, which can miss a band's edge, and so are HSE06's energies, as differences from r²SCAN+rVV10's. One-shot HSE06 is HSE06's energy and levels on r²SCAN+rVV10's orbitals, without self-consistency. There is no vibrational energy, substrate or electrode. The learned potential PET-MAD, with an electrostatic term of ours, relaxed 407 arrangements of a face on 1 cut between the layers of cations, with the inside held, and then 14 whole films. With its steps, r²SCAN+rVV10 relaxed 1 structure. No larger cell was searched, and no other phase unless the film fell into it. Every atom was free, with no symmetry. The other functionals' values are single points on that structure and on its crystal's. By our own marks, a film keeps its phase if at most a twentieth of its middle layers' bonds break, as few are new, and as vectors they lie within 0.42 Å of the crystal's on average. A bond that moves by over 1.2 Å counts as broken.", "known_errors": ["r²SCAN+rVV10's bare surface energies, as means over Wulff shapes, against 17 measured on oxides, nearly all by calorimetry on powders: 28% off on average (our mark is 25%), and 7 are too large in size; the changes between them are 79% off (mark 50%), and 37 of 49 go the right way. This missed our marks. The measurements disagree too: monoclinic ZrO2 has 3.45 J/m² by its heat of solution (Radha et al., 2009), and 1.93 by that of adsorbing water (Drazin and Castro, 2015).", "r²SCAN+rVV10's shifts of the outer atoms, against 18 from diffraction on TiO2, Al2O3, MgO and ZnO: 64% off on average (our mark is 40%), and 12 are too large in size; 16 of 18 have the right sign. This missed our marks.", "The crystals' ionisation energies in HSE06, one-shot or self-consistent, against 9 from photoemission on oxides and GaN: 7% off on average (our mark is 10%), and 3 are too large in size; the changes between them are 71% off (mark 50%), and 24 of 27 go the right way. This missed our marks.", "A search with twice the effort, from another seed, found a lower form, by over 0.02 J/m², in 0 of 40 bare films that keep their phase. The largest gain was 0.00 J/m², or 0% of their mean surface energy.", "The records give the forms so found, but a film with no such start may have missed as much.", "In PBEsol, Quantum ESPRESSO's energies for each area differ from VASP's by 1.1% on average, in 82 of our bare films.", "On average over the 319 of our bare ZrO2 films that had both, one-shot HSE06 differs from self-consistent HSE06 by 0.2% in the energy for each area, +0.05 eV (+0.6%) in the ionisation energy and +0.12 eV (+2.4%) in the gap."], "thickness_at_the_crystal's_density_nm": 1.9, "r²SCAN+rVV10_phase": "Of the 156 bonds that its middle has as cut, it has broken 0, and it has made 0 new. As vectors they lie 0.02 Å from the crystal's. The coordination there is 6.7. So it keeps its phase.", "energies": {"about": "The film's energy over that of its crystal, for the area of its two faces, so it's their mean.", "surface_energy_J_per_m2": {"r²SCAN+rVV10": 1.363, "r²SCAN": 1.139, "PBEsol": 1.082, "LDA": 1.294, "one-shot HSE06": 1.042, "spread_as_percent_of_the_main_value": 24}, "the_compound's_usual_phase": "monoclinic (P2₁/c)", "the_film's_energy_over_that_phase's_crystal_meV_per_cation": {"r²SCAN+rVV10": 314.6, "r²SCAN": 263.0, "PBEsol": 249.7, "LDA": 298.6, "one-shot HSE06": 240.5}}, "r²SCAN+rVV10_stress": {"about": "The film's stress beyond its crystal's, as the mean of its two faces. It's positive where a face would shrink, and x is along the cell's first axis.", "surface_stress_N_per_m": {"xx": 3.64, "yy": 2.17, "xy": 0.17}}, "levels_eV": {"the_top's_vacuum_over_the_bottom's": {"r²SCAN+rVV10": 0.0, "r²SCAN": 0.0, "PBEsol": 0.0, "LDA": 0.0}, "about_the_edges": "Against the vacuum beside each face. The film's own edges are its last filled and first empty levels, wherever in the film they lie. The crystal's edges are those of the bulk, placed by the mean potential at the middle layers' cations, so they leave out surface states and confinement.", "the_film's_own_edges": {"r²SCAN+rVV10": {"top": {"ionisation_energy": 6.85, "electron_affinity": 2.96}, "bottom": {"ionisation_energy": 6.85, "electron_affinity": 2.96}, "gap": 3.89}, "one-shot HSE06": {"top": {"ionisation_energy": 7.6, "electron_affinity": 2.52}, "bottom": {"ionisation_energy": 7.6, "electron_affinity": 2.52}, "gap": 5.08}}, "the_crystal's_edges": {"r²SCAN+rVV10": {"top": {"ionisation_energy": 7.17, "electron_affinity": 3.02}, "bottom": {"ionisation_energy": 7.16, "electron_affinity": 3.02}, "gap": 4.15}, "one-shot HSE06": {"top": {"ionisation_energy": 7.89, "electron_affinity": 2.58}, "bottom": {"ionisation_energy": 7.89, "electron_affinity": 2.58}, "gap": 5.31}}}, "r²SCAN+rVV10_structure": {"about": "Coordinations are Hoppe's effective ones, with their weighted bond lengths. An anion's charge is Bader's, with its hydrogens'. A face's anions are those down to 1.2 Å under its outer layer of cations.", "space_group_within_0.05_A": "P-1", "its_cut_leaves_two_like_faces": true, "the_crystal": {"coordination": 6.7, "bond_A": 2.143, "bader_charge_e": 2.68, "anions": ["8 O on 3 cations at 2.10 Å, -1.31 e", "8 O on 4 cations at 2.21 Å, -1.36 e"]}, "layers_of_cations_from_the_top": {"coordination": [5.8, 6.8, 6.7, 6.7, 6.8, 5.8], "bond_A": [2.123, 2.143, 2.143, 2.142, 2.143, 2.123], "bader_charge_e": [2.64, 2.68, 2.68, 2.68, 2.68, 2.64]}, "spacings_between_them_A": [3.175, 3.165, 3.166, 3.165, 3.176], "their_changes_from_the_crystal's_percent": [0.5, 0.2, 0.2, 0.2, 0.5], "each_face's_anions_and_any_foreign_ones_inside": {"top": ["2 O on 2 cations at 1.98 Å, -1.21 e", "8 O on 3 cations at 2.15 Å, -1.34 e", "4 O on 4 cations at 2.20 Å, -1.36 e"], "bottom": ["2 O on 2 cations at 1.98 Å, -1.21 e", "8 O on 3 cations at 2.15 Å, -1.34 e", "4 O on 4 cations at 2.20 Å, -1.36 e"]}, "cell_A": [[13.519, 0.0, 0.0], [3.255, 6.566, 0.0], [0.0, 0.0, 32.3]], "fractional_positions": {"O": "0.2348 0.8568 0.7833; 0.7348 0.8568 0.7833; 0.4239 0.9890 0.7698; 0.9239 0.9890 0.7698; 0.6908 0.5005 0.7666; 0.1908 0.5005 0.7666; 0.0414 0.1676 0.7554; 0.5414 0.1676 0.7554; 0.4072 0.5300 0.7471; 0.9072 0.5300 0.7471; 0.7457 0.1742 0.7229; 0.2457 0.1742 0.7229; 0.5228 0.6984 0.7168; 0.0228 0.6984 0.7168; 0.1984 0.8292 0.7060; 0.6984 0.8292 0.7060; 0.8939 0.2404 0.6865; 0.3939 0.2404 0.6865; 0.0732 0.3526 0.6745; 0.5732 0.3526 0.6745; 0.8505 0.8764 0.6677; 0.3505 0.8764 0.6677; 0.6939 0.5237 0.6536; 0.1939 0.5237 0.6536; 0.0542 0.9017 0.6399; 0.5542 0.9017 0.6399; 0.8972 0.5461 0.6264; 0.3972 0.5461 0.6264; 0.6753 0.0730 0.6201; 0.1753 0.0730 0.6201; 0.3563 0.1925 0.6087; 0.8563 0.1925 0.6087; 0.0469 0.5970 0.5876; 0.5469 0.5970 0.5876; 0.2253 0.7222 0.5759; 0.7253 0.7222 0.5759; 0.0051 0.2446 0.5695; 0.5051 0.2446 0.5695; 0.8464 0.8930 0.5559; 0.3464 0.8930 0.5559; 0.2079 0.2672 0.5421; 0.7079 0.2672 0.5421; 0.0493 0.9151 0.5282; 0.5493 0.9151 0.5282; 0.8289 0.4381 0.5223; 0.3289 0.4381 0.5223; 0.0067 0.5632 0.5105; 0.5067 0.5632 0.5105; 0.2001 0.9632 0.4896; 0.7001 0.9632 0.4896; 0.3779 0.0882 0.4777; 0.8779 0.0882 0.4777; 0.1575 0.6112 0.4718; 0.6575 0.6112 0.4718; 0.9989 0.2591 0.4579; 0.4989 0.2591 0.4579; 0.3604 0.6333 0.4441; 0.8604 0.6333 0.4441; 0.2018 0.2816 0.4305; 0.7018 0.2816 0.4305; 0.9815 0.8040 0.4241; 0.4815 0.8040 0.4241; 0.1598 0.9294 0.4124; 0.6598 0.9294 0.4124; 0.3505 0.3337 0.3913; 0.8505 0.3337 0.3913; 0.5315 0.4534 0.3800; 0.0315 0.4534 0.3800; 0.3096 0.9801 0.3736; 0.8096 0.9801 0.3736; 0.6525 0.6246 0.3601; 0.1525 0.6246 0.3601; 0.0129 0.0026 0.3465; 0.5129 0.0026 0.3465; 0.3563 0.6499 0.3323; 0.8563 0.6499 0.3323; 0.1336 0.1738 0.3255; 0.6336 0.1738 0.3255; 0.3129 0.2858 0.3136; 0.8129 0.2858 0.3136; 0.5081 0.6979 0.2940; 0.0081 0.6979 0.2940; 0.6838 0.8282 0.2832; 0.1838 0.8282 0.2832; 0.4610 0.3525 0.2771; 0.9610 0.3525 0.2771; 0.2994 0.9968 0.2529; 0.7994 0.9968 0.2529; 0.6652 0.3592 0.2447; 0.1652 0.3592 0.2447; 0.5158 0.0262 0.2334; 0.0158 0.0262 0.2334; 0.2828 0.5375 0.2302; 0.7828 0.5375 0.2302; 0.9719 0.6698 0.2167; 0.4719 0.6698 0.2167", "Zr": "0.6072 0.8432 0.7559; 0.1072 0.8432 0.7559; 0.3639 0.2867 0.7475; 0.8639 0.2867 0.7475; 0.3392 0.8450 0.7391; 0.8392 0.8450 0.7391; 0.5841 0.3949 0.7388; 0.0841 0.3949 0.7388; 0.7548 0.2104 0.6575; 0.2548 0.2104 0.6575; 0.0136 0.6667 0.6504; 0.5136 0.6667 0.6504; 0.2334 0.7621 0.6443; 0.7334 0.7621 0.6443; 0.9962 0.2108 0.6359; 0.4962 0.2108 0.6359; 0.9060 0.5822 0.5598; 0.4060 0.5822 0.5598; 0.1686 0.0289 0.5513; 0.6686 0.0289 0.5513; 0.8861 0.1305 0.5463; 0.3861 0.1305 0.5463; 0.1478 0.5786 0.5387; 0.6478 0.5786 0.5387; 0.0589 0.9479 0.4613; 0.5589 0.9479 0.4613; 0.3207 0.3958 0.4538; 0.8207 0.3958 0.4538; 0.0384 0.4972 0.4487; 0.5384 0.4972 0.4487; 0.3007 0.9441 0.4402; 0.8007 0.9441 0.4402; 0.2106 0.3155 0.3641; 0.7106 0.3155 0.3641; 0.9733 0.7642 0.3557; 0.4733 0.7642 0.3557; 0.1931 0.8596 0.3496; 0.6931 0.8596 0.3496; 0.4521 0.3157 0.3426; 0.9521 0.3157 0.3426; 0.6224 0.1318 0.2612; 0.1224 0.1318 0.2612; 0.3675 0.6818 0.2609; 0.8675 0.6818 0.2609; 0.3428 0.2399 0.2525; 0.8428 0.2399 0.2525; 0.5995 0.6833 0.2441; 0.0995 0.6833 0.2441"}}, "run_times": ["a crystal's r²SCAN+rVV10 relaxation in VASP, with steps from PET-MAD (12 atoms): 274 s on 16 vCPUs (AMD EPYC).", "a search of the faces with the learned potential PET-MAD, 4 runs (72 to 144 atoms): 107 to 793 s each on 16 vCPUs (Intel Xeon).", "a film's r²SCAN+rVV10 relaxation in VASP, with steps from PET-MAD (72 atoms): 894 s on 16 vCPUs (AMD EPYC).", "a film's r²SCAN+rVV10 relaxation in VASP, with steps from PET-MAD (144 atoms): 1,353 s on 32 vCPUs (Intel Xeon).", "relaxations with the learned potential PET-MAD (72 atoms): 43 s on 8 vCPUs (AMD EPYC).", "a film's single points in VASP, in r²SCAN+rVV10, r²SCAN, PBEsol and the LDA, with Bader's charges by critic2 (144 atoms): 2,744 s on 32 vCPUs (AMD EPYC).", "a film's one-shot HSE06 single point in VASP, after one in r²SCAN+rVV10 (144 atoms): 3,610 s on 32 vCPUs (Intel Xeon).", "a crystal's single points in VASP, in r²SCAN+rVV10, r²SCAN, PBEsol and the LDA, with Bader's charges by critic2 (24 atoms): 361 s on 8 vCPUs (AMD EPYC).", "a crystal's one-shot HSE06 single point in VASP, after one in r²SCAN+rVV10 (24 atoms): 288 s on 16 vCPUs (AMD EPYC).", "a crystal's single points in VASP, in r²SCAN+rVV10, r²SCAN, PBEsol and the LDA, with Bader's charges by critic2 (12 atoms): 179 s on 16 vCPUs (AMD EPYC).", "a crystal's one-shot HSE06 single point in VASP, after one in r²SCAN+rVV10 (12 atoms): 197 s on 8 vCPUs (AMD EPYC)."]}